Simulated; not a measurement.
{"formula": "SmAlO3", "space_group": "Pnma", "property": "the elastic constants, and the bulk, shear and Young's moduli", "method": {"name": "small strains, starting from the crystal as relaxed in PBE+D3", "program": "our DFT code", "run_in": "PBE+D3", "as_run": ["Our DFT code strained the relaxed crystal, in PBE+D3."], "in_general": "The cell is strained slightly along each independent direction, its atoms are relaxed, and the elastic constants are read from the stresses, in the ground state's own method and magnetic order. The moduli are Hill's means for a dense polycrystal at 0 K. They say how a perfect crystal gives at first, and nothing of when it yields or breaks. Our DFT code, VASP or ABINIT gives the forces and stresses, and our own scripts fit the constants to them. Outside our DFT code they also relax the atoms, and they correct VASP's stress for its cutoff.", "caveats": ["Our PAW files hold the 4f electrons of Sm in the core, as those of a trivalent ion, so its 4f moments and levels are left out unless a method treats that shell by name."]}, "notes": ["Our DFT code strained the relaxed crystal, in PBE+D3."], "values": {"bulk_modulus_in_GPa": 187, "shear_modulus_in_GPa": 116, "Young's_modulus_in_GPa": 288}, "structure": {"cell": {"a": 5.31, "b": 7.488, "c": 5.29}, "sites": [["Sm", "4c", 0.0323, 0.25, 0.492], ["Al", "4a", 0, 0, 0], ["O", "4c", 0.4885, 0.25, 0.5702], ["O", "8d", 0.2206, 0.5376, 0.7214]], "relaxed_in": "PBE+D3", "starting_structure": "a measured one from the Crystallography Open Database"}, "notes_on_the_results": {"notes": ["Elastic constants in GPa (atoms relaxed under strains of about 1%, x along a and y in the plane of a and b): C₁₁ = 288, C₁₂ = 104, C₁₃ = 112, C₂₂ = 319, C₂₃ = 144, C₃₃ = 378, C₄₄ = 140, C₅₅ = 97.1, C₆₆ = 143.", "A polycrystal, by Hill's mean: bulk modulus 187 GPa, shear modulus 116 GPa, Young's modulus 288 GPa, Poisson's ratio 0.24."]}, "run_times": {"this_calculation": ["Our DFT code, PBE+D3 relaxation in a fixed cell for the elastic constants, 7 runs (20 atoms, 96 k-points): from 2 s (1 step) to 38 s (6 steps) on 16 vCPUs (AMD EPYC), summing to 1.9 min."]}}